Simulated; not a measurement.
{"formula": "Cd7ZnTe8", "space_group": "F-43m", "property": "point defect", "of": {"defect": "Cd on Zn's site"}, "method": {"name": "HSE06 supercell at one k-point, with the atoms held where r²SCAN+rVV10 left them after a search in PBEsol, and corrected for its size", "program": "VASP 6.6.1, with our DFT code for the band gap and the permittivities, and pydefect 0.10.1 for the correction", "known_error": "This sort of defect wasn't checked systematically, but donors' levels deeper than 0.1 eV were 0.3 eV from measured ones on average, and anion vacancies' 0.5 eV."}, "notes": ["Charges from +2 to −2 were calculated, in a supercell of 64 atoms whose images lie 12.9 Å apart. There, at one mean-value k-point, away from Γ, VASP relaxed 13 defect structures with PBEsol, and then, with r²SCAN+rVV10, the best at each charge that the defect held. A relaxation stops, often at its first step in the second functional, once it is predicted to gain under 4 meV more in the first or 8 meV in the second, and that gain is counted. One that runs out of steps may have up to 50 meV left. The size correction (after Kumagai and Oba) uses a static permittivity of 10.5.", "An electron that might trap itself beside it wasn't sought. Only the nearest neighbours are listed, so longer bonds may be left out.", "The remaining notes are on the crystal's structure and ground state.", "Without spin–orbit coupling, a narrow gap in r²SCAN+rVV10 of a compound of Sb, Te, Hg or Tl can be too wide as well as too narrow.", "With spin–orbit coupling a gap in r²SCAN+rVV10 is usually too narrow, so it needn't be nearer the real one than the gap without."], "caution": "The crystal's structure or ground state is in some doubt; see the notes after the results.", "structure": {"cell": {"a": 12.924}, "sites": [["Cd", "4a", 0, 0, 0], ["Cd", "24g", 0.0015, 0.25, 0.25], ["Zn", "4b", 0.5, 0.5, 0.5], ["Te", "16e", 0.3804, 0.3804, 0.3804], ["Te", "16e", 0.8749, 0.8749, 0.8749]], "relaxed_in": "r²SCAN+rVV10", "starting_structure": "an ordered model of a disordered alloy, made by putting other elements into a structure from the Materials Project or the Crystallography Open Database and relaxing it with the learned potential PET-OMat"}, "values": {"host_band_gap_eV": 1.61, "stable_charges": [0], "transition_levels": []}, "ground_state": {"method": "r²SCAN+rVV10", "program": "our DFT code", "energy_above_hull_meV_per_atom": 7, "magnetic_order": "none"}, "notes_on_the_results": {"notes": ["VASP then ran HSE06 on one of the defect's structures and on the perfect cell, with the atoms held. Those are the states that were stable in r²SCAN or might become so, and the hybrid hasn't tested any other charge. The valence-band top is the perfect cell's highest level, moved by r²SCAN's step from its k-point to the true top, and the gap of 1.6 eV is HSE06's by our DFT code. These values leave out spin–orbit coupling, which narrows the ground state's gap by 0.26 eV.", "The defect is neutral at every Fermi level, with no level found in the gap. No positive state was found to be stable in the gap. No negative state was found to be stable in the gap.", "Counting from the valence-band top, the study from r²SCAN+rVV10's energies, in the same gap, has no level in the gap.", "At a charge of 0, it has 4 Te at 2.82 Å, where Zn had 4 Te at 2.68 Å.", "The remaining notes are on the crystal's structure and ground state.", "The ground state's band edges weren't searched for again with spin–orbit coupling, so its gap with that may be too wide."]}, "run_times": {"this_property": ["Our DFT code, r²SCAN single point, 2 runs (16 atoms): 9 s (16 k-points) and 15 s (4×4×4 k-mesh) on 4 vCPUs (AMD EPYC).", "Our DFT code, r²SCAN single point with band energies, 3 runs (16 atoms): from 8 s (16 k-points, bands at 2 k-points) to 26 s (16 k-points, bands at 22 k-points) on 4 vCPUs (AMD EPYC), summing to 53 s.", "Our DFT code, HSE06 single point (16 atoms, 3×3×3 k-mesh): 67 s on 16 vCPUs (AMD EPYC).", "Our DFT code, r²SCAN DFPT Γ-point phonons, permittivity and Born charges with their ground state (16 atoms, 4×4×4 k-mesh, 4×4×4 k-mesh for the density and further k-points of its own for the field's response): 3.0 min on 16 vCPUs (AMD EPYC).", "pydefect, finite-size charge corrections, 12 runs: 2 to 3 s each on 4 vCPUs (AMD EPYC), summing to 25 s.", "Its runs, timed or not, include those on the perfect crystal, and the semilocal search for the defect's structures."]}}